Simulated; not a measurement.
{"material": "amorphous SiO₂/largely crystalline HfO₂ with an oxide layer of 75% Ac and 25% Sr", "family": "dipole layers between amorphous silica and largely crystalline hafnia", "design": {"dopant": "Ac", "codopant": "Sr", "share": 25}, "added_cations_1e14_per_cm2": {"Ac": 5.44, "Sr": 1.81}, "method": "Learned potentials made this structure. NEP89 quenched the two films, and PET-MAD relaxed them, and then, with every mass set to 25 u, melted the middle of the stack at 5000 K, held it at 3200 K for 4.5 ps, cooled it to 1400 K in 9 ps and then to 100 K, and relaxed it. r²SCAN at 500 eV (PAW, Γ point, dipole correction) then relaxed it for up to 12 steps, towards 0.12 eV/Å. Atoms tagged 0 stayed where the potentials put them, and those tagged 2 moved as one body. The undoped stacks' and crystalline oxides' values were calculated beforehand in the DFT code, with the same PAW files. A threshold shift is the vacuum step of a blank, which is the same stack with a layer of HfO₂, less this stack's.", "check_against_measurements": "This method missed its check: for six elements, differences between mean shifts were 0.32 V off, where 0.25 was allowed and predicting no change gives 0.44. That supports a large change's direction, and not its size. The other quantities are unchecked. No measured shift was compared for Ac. Measured with Sr alone, in other stacks: the most negative of five caps of unknown dose (Kirsch et al., Applied Physics Letters, 2008), whose shifts were 0.25 to 0.6 V in size (Sivasubramani et al., VLSI Symposium 2007).", "limits": "There is no silicon channel, gate metal or fixed charge, and the layer was put at the interface by hand. The potentials have no explicit long-range electrostatics. PET-MAD's energies favour large dipoles more than r²SCAN's do, so it probably exaggerates differences between layers. The slab's free faces can set its gap. The melt's height is fixed by an assumed volume for each oxide, which the added thickness mostly repeats.", "note": "This is one small glass. Its step scatters from glass to glass by 0.6 to 1.2 V, depending on the layer, so only the mean of many is a prediction. A state's shares are as the DFT code divides it among the atoms, and another division would give other shares.", "zero_of_the_shifts": "The blank only adds HfO₂ to HfO₂, which should shift nothing, yet its vacuum step lies 0.26 ± 0.05 V from that of the stack with no layer, for an unknown cause. So the zero of these shifts is unsure by about that much, and those from the blank were mostly more negative than the measured ones.", "threshold_shift_of_all_cells_V": {"mean": -0.721, "standard_error": 0.079, "cells": 128, "mean_from_the_stack_with_no_layer": -0.456}, "r2SCAN": {"vacuum_step_hafnia_less_silica_eV": -3.345, "slab_gap_eV": 2.689, "highest_filled_state_shares": {"Si": 0.04, "O": 0.95, "Hf": 0.0, "Ac": 0.01, "Sr": 0.0}, "lowest_empty_state_shares": {"Si": 0.0, "O": 0.4, "Hf": 0.6, "Ac": 0.0, "Sr": 0.0}, "threshold_shift_V": 1.504, "largest_force_left_eV_per_angstrom": 0.072, "dopants": {"Ac": {"effective_coordination_number": 6.02, "oxygen_bond_angstrom": 2.539, "share_of_its_oxygens_on_Si": 0.44, "share_of_its_oxygens_on_Hf": 0.62}, "Sr": {"effective_coordination_number": 4.62, "oxygen_bond_angstrom": 2.551, "share_of_its_oxygens_on_Si": 0.7, "share_of_its_oxygens_on_Hf": 0.5}}, "Si_O_Si_bridges": 40, "oxygens_on_one_Si": 16, "O_O_bonds": 0}, "structure_from_the_learned_potentials": {"cell_angstrom": [10.5, 10.5, 30.0], "elements": "Si O O O O Si Si O O O Si O Si O O Si Si O Si Si O O O O O O O Si O O Si O O O O O O O Si O Si Si O O Si O Si O O O O Si O O O O Si O O O Si O O Si O O Si O O Si Si Si O O O O Hf O O Hf Hf O O O O O Hf O O O O O Hf O O O Hf O O O O O O Hf O O Hf Hf Hf O O O O O Hf O O Hf Hf Hf O O Hf O O Hf O O O O Hf Hf O O Hf O Hf O Hf Hf O Hf Hf O O Ac O Sr O O O Ac O Ac O Sr O O Ac O Ac O Ac", "tags": "1111101001001000110101010100110100111100100110101001001000011110010110111121112112111211121211222122111121221212211111122222212121221122221222221111111111111111111", "positions_angstrom": [[9.934, 3.032, 12.414], [5.715, 5.142, 11.866], [1.315, 7.293, 14.896], [4.237, 2.912, 12.165], [0.134, 6.201, 12.649], [1.683, 9.349, 6.09], [9.087, 7.002, 9.74], [3.358, 4.165, 8.685], [4.925, 0.256, 5.847], [8.721, 8.427, 10.478], [9.61, 0.079, 6.274], [5.833, 0.377, 8.314], [1.497, 10.104, 11.384], [0.012, 7.313, 8.966], [5.95, 8.423, 5.518], [5.747, 9.278, 8.584], [8.081, 2.05, 10.236], [2.264, 8.907, 12.076], [7.364, 8.308, 6.362], [4.644, 7.14, 16.154], [2.105, 6.207, 7.933], [0.948, 3.713, 12.404], [8.967, 1.576, 6.096], [9.954, 1.831, 13.453], [4.511, 8.769, 7.638], [5.587, 8.849, 10.1], [7.072, 8.589, 7.945], [4.584, 9.181, 6.044], [9.438, 2.704, 10.902], [4.598, 0.362, 12.251], [1.116, 0.447, 8.395], [3.867, 6.751, 14.741], [8.209, 4.13, 6.786], [3.106, 8.949, 5.366], [8.863, 5.952, 10.955], [2.575, 5.725, 12.883], [8.155, 0.488, 10.775], [3.091, 10.214, 14.477], [8.014, 2.541, 7.018], [8.266, 6.064, 8.686], [9.034, 5.806, 12.533], [0.682, 6.831, 7.561], [0.907, 7.991, 6.483], [10.422, 9.984, 11.912], [3.698, 1.516, 11.51], [1.533, 2.036, 8.38], [8.829, 9.688, 11.496], [8.243, 2.182, 8.59], [1.502, 5.224, 10.396], [2.145, 10.183, 7.401], [6.48, 2.259, 6.61], [4.587, 10.316, 13.82], [10.131, 0.107, 7.831], [10.202, 5.732, 6.905], [6.202, 6.893, 15.675], [7.892, 6.78, 6.193], [8.597, 5.654, 7.136], [3.987, 2.076, 7.42], [8.492, 9.428, 5.954], [6.38, 3.229, 13.62], [1.291, 5.265, 11.982], [3.728, 6.434, 9.94], [6.762, 2.727, 10.983], [5.31, 1.259, 7.051], [0.48, 10.253, 5.395], [3.644, 1.758, 9.929], [3.064, 2.584, 8.618], [1.35, 10.26, 9.813], [1.922, 4.886, 15.361], [2.675, 5.5, 9.253], [2.39, 6.162, 14.48], [5.837, 3.589, 12.127], [9.633, 0.618, 18.457], [3.86, 0.171, 21.026], [2.047, 9.31, 22.82], [1.384, 1.588, 16.089], [8.792, 9.319, 17.056], [5.455, 4.586, 19.211], [9.046, 9.31, 22.818], [7.292, 8.166, 14.559], [2.057, 6.388, 20.472], [3.798, 8.984, 24.633], [9.596, 0.154, 15.813], [2.057, 5.564, 18.659], [0.273, 2.439, 20.394], [2.043, 1.337, 22.618], [8.739, 7.16, 20.431], [0.392, 5.237, 20.974], [3.737, 5.314, 21.032], [5.546, 4.058, 22.818], [8.951, 8.787, 19.139], [9.047, 4.062, 22.822], [5.348, 9.406, 20.286], [8.168, 2.771, 19.957], [3.796, 1.291, 24.573], [0.295, 6.543, 24.583], [3.798, 10.423, 23.102], [4.126, 7.765, 20.141], [7.297, 6.542, 24.578], [2.048, 4.062, 22.817], [8.961, 4.238, 12.968], [10.376, 3.703, 17.899], [0.27, 10.482, 20.959], [5.524, 6.196, 20.481], [0.299, 3.732, 24.632], [0.453, 8.695, 17.284], [5.546, 7.838, 24.208], [0.296, 10.425, 23.103], [3.719, 4.32, 18.197], [7.295, 3.732, 24.634], [9.149, 5.935, 18.966], [0.296, 8.986, 24.632], [9.044, 1.338, 22.622], [3.289, 2.759, 19.665], [2.068, 1.432, 20.478], [4.396, 5.838, 17.095], [7.408, 5.492, 21.006], [9.728, 4.07, 19.714], [9.048, 1.037, 20.453], [9.046, 7.838, 24.209], [9.048, 6.589, 22.624], [3.798, 6.542, 24.58], [5.546, 2.586, 24.208], [5.544, 1.337, 22.622], [0.296, 1.292, 24.575], [0.518, 9.399, 19.125], [7.295, 8.983, 24.633], [4.227, 8.539, 16.763], [5.544, 6.585, 22.625], [5.429, 0.192, 18.842], [9.046, 2.587, 24.208], [2.046, 7.839, 24.212], [5.502, 8.961, 13.767], [7.235, 0.15, 20.944], [0.297, 5.177, 23.109], [5.547, 9.308, 22.816], [3.797, 5.176, 23.107], [7.297, 1.291, 24.579], [10.096, 1.925, 16.853], [7.297, 5.174, 23.107], [2.045, 6.589, 22.627], [2.047, 2.587, 24.204], [7.298, 10.425, 23.105], [3.796, 3.733, 24.632], [8.206, 9.46, 13.007], [3.812, 0.407, 16.929], [2.043, 0.197, 18.909], [2.436, 2.762, 14.281], [8.925, 7.725, 15.883], [6.777, 7.86, 20.252], [8.421, 2.691, 16.062], [5.68, 2.298, 20.308], [5.225, 0.907, 14.839], [0.238, 6.156, 16.845], [4.257, 2.979, 16.905], [6.39, 4.337, 15.775], [2.15, 1.068, 11.952], [8.057, 6.675, 13.437], [4.749, 7.361, 11.663], [7.183, 9.672, 15.964], [7.658, 1.244, 14.296], [0.611, 7.772, 20.248], [0.837, 9.536, 14.39]]}, "structure_after_r2SCAN": {"cell_angstrom": [10.5, 10.5, 30.0], "elements": "Si O O O O Si Si O O O Si O Si O O Si Si O Si Si O O O O O O O Si O O Si O O O O O O O Si O Si Si O O Si O Si O O O O Si O O O O Si O O O Si O O Si O O Si O O Si Si Si O O O O Hf O O Hf Hf O O O O O Hf O O O O O Hf O O O Hf O O O O O O Hf O O Hf Hf Hf O O O O O Hf O O Hf Hf Hf O O Hf O O Hf O O O O Hf Hf O O Hf O Hf O Hf Hf O Hf Hf O O Ac O Sr O O O Ac O Ac O Sr O O Ac O Ac O Ac", "tags": "1111101001001000110101010100110100111100100110101001001000011110010110111121112112111211121211222122111121221212211111122222212121221122221222221111111111111111111", "positions_angstrom": [[10.126, 2.98, 12.353], [5.831, 5.103, 11.784], [1.684, 7.332, 14.83], [4.363, 2.852, 12.118], [0.239, 6.153, 12.703], [1.683, 9.349, 6.09], [9.114, 6.967, 9.739], [3.358, 4.165, 8.685], [4.925, 0.256, 5.847], [8.736, 8.378, 10.494], [9.61, 0.079, 6.274], [5.833, 0.377, 8.314], [1.611, 10.059, 11.334], [0.012, 7.313, 8.966], [5.95, 8.423, 5.518], [5.747, 9.278, 8.584], [8.197, 2.034, 10.221], [2.38, 8.869, 12.032], [7.364, 8.308, 6.362], [4.917, 7.206, 16.058], [2.105, 6.207, 7.933], [1.122, 3.693, 12.384], [8.967, 1.576, 6.096], [10.168, 1.76, 13.365], [4.511, 8.769, 7.638], [5.631, 8.9, 10.108], [7.072, 8.589, 7.945], [4.584, 9.181, 6.044], [9.584, 2.678, 10.846], [4.73, 0.304, 12.143], [1.116, 0.447, 8.395], [4.227, 6.689, 14.623], [8.209, 4.13, 6.786], [3.106, 8.949, 5.366], [9.002, 5.893, 10.947], [2.739, 5.71, 12.819], [8.297, 0.472, 10.746], [3.299, 10.219, 14.409], [8.014, 2.541, 7.018], [8.266, 6.064, 8.686], [9.148, 5.729, 12.526], [0.682, 6.831, 7.561], [0.907, 7.991, 6.483], [10.541, 9.911, 11.856], [3.807, 1.462, 11.453], [1.533, 2.036, 8.38], [8.951, 9.664, 11.449], [8.243, 2.182, 8.59], [1.496, 5.237, 10.389], [2.145, 10.183, 7.401], [6.48, 2.259, 6.61], [4.774, 10.297, 13.717], [10.131, 0.107, 7.831], [10.202, 5.732, 6.905], [6.498, 6.983, 15.705], [7.892, 6.78, 6.193], [8.597, 5.654, 7.136], [3.987, 2.076, 7.42], [8.492, 9.428, 5.954], [6.474, 3.257, 13.583], [1.404, 5.264, 11.982], [3.734, 6.423, 9.934], [6.894, 2.672, 10.999], [5.31, 1.259, 7.051], [0.48, 10.253, 5.395], [3.68, 1.745, 9.893], [3.064, 2.584, 8.618], [1.411, 10.237, 9.78], [2.275, 4.908, 15.335], [2.675, 5.5, 9.253], [2.709, 6.169, 14.412], [5.946, 3.564, 12.079], [9.971, 0.714, 18.338], [4.216, 0.269, 20.884], [2.408, 9.429, 22.666], [1.648, 1.686, 15.979], [9.025, 9.397, 16.933], [5.761, 4.653, 19.055], [9.406, 9.429, 22.664], [7.512, 8.212, 14.464], [2.415, 6.504, 20.3], [4.158, 9.103, 24.478], [9.79, 0.261, 15.735], [2.335, 5.612, 18.552], [0.63, 2.536, 20.274], [2.404, 1.456, 22.464], [9.091, 7.258, 20.27], [0.734, 5.353, 20.847], [4.085, 5.414, 20.898], [5.907, 4.177, 22.664], [9.264, 8.904, 19.049], [9.408, 4.181, 22.668], [5.697, 9.484, 20.121], [8.522, 2.861, 19.815], [4.157, 1.41, 24.418], [0.656, 6.662, 24.429], [4.159, 10.542, 22.948], [4.449, 7.845, 20.001], [7.658, 6.661, 24.424], [2.408, 4.181, 22.663], [9.119, 4.152, 12.943], [10.676, 3.773, 17.784], [0.627, 10.578, 20.827], [5.864, 6.272, 20.288], [0.66, 3.851, 24.477], [0.723, 8.785, 17.135], [5.907, 7.957, 24.054], [0.656, 10.544, 22.949], [4.001, 4.381, 18.025], [7.656, 3.851, 24.479], [9.487, 6.035, 18.828], [0.656, 9.105, 24.477], [9.405, 1.457, 22.467], [3.609, 2.819, 19.494], [2.414, 1.496, 20.315], [4.646, 5.954, 17.051], [7.743, 5.585, 20.865], [10.082, 4.158, 19.583], [9.411, 1.136, 20.294], [9.406, 7.957, 24.055], [9.408, 6.708, 22.47], [4.159, 6.661, 24.426], [5.907, 2.705, 24.054], [5.905, 1.456, 22.468], [0.657, 1.411, 24.42], [0.828, 9.492, 18.942], [7.655, 9.102, 24.478], [4.44, 8.592, 16.641], [5.905, 6.704, 22.47], [5.793, 0.254, 18.695], [9.407, 2.706, 24.053], [2.406, 7.958, 24.058], [5.695, 8.945, 13.703], [7.595, 0.248, 20.809], [0.658, 5.296, 22.955], [5.908, 9.427, 22.662], [4.158, 5.295, 22.953], [7.658, 1.41, 24.425], [10.353, 2.017, 16.692], [7.658, 5.293, 22.952], [2.406, 6.708, 22.473], [2.407, 2.706, 24.05], [7.658, 10.544, 22.951], [4.157, 3.852, 24.478], [8.367, 9.463, 12.974], [4.083, 0.486, 16.773], [2.38, 0.252, 18.779], [2.763, 2.802, 14.179], [9.232, 7.866, 15.699], [7.11, 7.936, 20.066], [8.686, 2.834, 15.954], [6.036, 2.383, 20.093], [5.431, 0.916, 14.689], [0.524, 6.217, 16.691], [4.6, 3.074, 16.745], [6.628, 4.458, 15.596], [2.266, 1.012, 11.926], [8.148, 6.569, 13.439], [4.825, 7.344, 11.635], [7.402, 9.724, 15.892], [7.849, 1.311, 14.21], [0.96, 7.879, 20.093], [1.014, 9.583, 14.31]]}, "run_times": ["melt and quench of 2 cells with the learned potential PET-MAD, 64 runs (163 atoms): 2,123 to 6,211 s each on 4 vCPUs (AMD EPYC, Intel Xeon).", "r²SCAN relaxation, 128 runs (163 atoms): 343 to 2,501 s each on 16 vCPUs (AMD EPYC, Intel Xeon).", "HSE06 single point, 4 runs (163 atoms): 776 to 2,224 s each on 16 vCPUs (AMD EPYC, Intel Xeon)."]}